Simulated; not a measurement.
{"material": "amorphous SiO₂/largely crystalline HfO₂ with an oxide layer of 75% Ta and 25% Lu", "family": "dipole layers between amorphous silica and largely crystalline hafnia", "design": {"dopant": "Lu", "codopant": "Ta", "share": 75}, "added_cations_1e14_per_cm2": {"Lu": 1.81, "Ta": 5.44}, "method": "Learned potentials made this structure. NEP89 quenched the two films, and PET-MAD relaxed them, and then, with every mass set to 25 u, melted the middle of the stack at 5000 K, held it at 3200 K for 4.5 ps, cooled it to 1400 K in 9 ps and then to 100 K, and relaxed it. r²SCAN at 500 eV (PAW, Γ point, dipole correction) then relaxed it for up to 12 steps, towards 0.12 eV/Å. Atoms tagged 0 stayed where the potentials put them, and those tagged 2 moved as one body. The undoped stacks' and crystalline oxides' values were calculated beforehand in the DFT code, with the same PAW files. A threshold shift is the vacuum step of a blank, which is the same stack with a layer of HfO₂, less this stack's.", "check_against_measurements": "This method missed its check: for six elements, differences between mean shifts were 0.32 V off, where 0.25 was allowed and predicting no change gives 0.44. That supports a large change's direction, and not its size. The other quantities are unchecked. No measured shift was compared for Lu.", "limits": "There is no silicon channel, gate metal or fixed charge, and the layer was put at the interface by hand. The potentials have no explicit long-range electrostatics. PET-MAD's energies favour large dipoles more than r²SCAN's do, so it probably exaggerates differences between layers. The slab's free faces can set its gap. The melt's height is fixed by an assumed volume for each oxide, which the added thickness mostly repeats.", "note": "This is one small glass. Its step scatters from glass to glass by 0.6 to 1.2 V, depending on the layer, so only the mean of many is a prediction. A state's shares are as the DFT code divides it among the atoms, and another division would give other shares.", "zero_of_the_shifts": "The blank only adds HfO₂ to HfO₂, which should shift nothing, yet its vacuum step lies 0.26 ± 0.05 V from that of the stack with no layer, for an unknown cause. So the zero of these shifts is unsure by about that much, and those from the blank were mostly more negative than the measured ones.", "threshold_shift_of_all_cells_V": {"mean": 0.035, "standard_error": 0.078, "cells": 127, "mean_from_the_stack_with_no_layer": 0.296}, "r2SCAN": {"vacuum_step_hafnia_less_silica_eV": -2.053, "slab_gap_eV": 3.925, "highest_filled_state_shares": {"Si": 0.01, "O": 0.94, "Hf": 0.01, "Ta": 0.01, "Lu": 0.02}, "lowest_empty_state_shares": {"Si": 0.0, "O": 0.4, "Hf": 0.57, "Ta": 0.03, "Lu": 0.0}, "threshold_shift_V": 1.202, "largest_force_left_eV_per_angstrom": 0.109, "dopants": {"Lu": {"effective_coordination_number": 5.23, "oxygen_bond_angstrom": 2.206, "share_of_its_oxygens_on_Si": 0.27, "share_of_its_oxygens_on_Hf": 0.45}, "Ta": {"effective_coordination_number": 4.76, "oxygen_bond_angstrom": 1.924, "share_of_its_oxygens_on_Si": 0.21, "share_of_its_oxygens_on_Hf": 0.57}}, "Si_O_Si_bridges": 44, "oxygens_on_one_Si": 8, "O_O_bonds": 0}, "structure_from_the_learned_potentials": {"cell_angstrom": [10.5, 10.5, 30.0], "elements": "Si O Si O O O O O O Si O O O O Si Si O Si O Si O O O O Si O Si Si O O Si O O Si Si Si O O O Si O Si O O O Si Si Si Si O O O O O O O O O O O Si Si O O Si O O Si O O O O O O O Hf Hf O O Hf O O O Hf O O Hf O Hf O O Hf O Hf O O Hf Hf O O Hf O O Hf O O O O Hf Hf Hf O O O O O Hf O Hf O O O O O O O O Hf Hf O O O Hf Hf Hf O O O O O O Hf Hf O Ta Ta O O Ta O O O Ta O O Lu O O Lu O O Ta O O O O O Ta O O", "tags": "00010100001101010001111001111001111101100101001000011001000111011110001111212111112121212121211111221211212122221112212222211211122122121222122211111111111111111111111111", "positions_angstrom": [[9.522, 5.212, 6.638], [1.116, 10.161, 7.849], [8.882, 2.516, 6.631], [10.121, 0.8, 19.082], [2.77, 6.05, 5.806], [7.661, 3.51, 12.315], [8.828, 3.955, 5.854], [6.67, 3.954, 9.204], [2.35, 8.626, 5.924], [1.227, 9.735, 6.259], [7.632, 1.073, 13.258], [8.255, 5.914, 12.901], [7.623, 1.512, 6.364], [4.144, 8.401, 10.142], [9.323, 7.994, 6.578], [3.262, 4.47, 9.393], [2.025, 3.406, 5.543], [4.542, 7.228, 9.089], [2.175, 1.933, 7.594], [2.69, 9.119, 10.459], [8.498, 1.383, 10.766], [0.71, 1.917, 9.653], [8.373, 9.574, 17.539], [5.944, 7.46, 8.27], [6.15, 8.318, 6.89], [2.736, 9.254, 12.062], [8.303, 7.11, 11.77], [10.278, 8.146, 9.666], [2.647, 0.108, 9.77], [8.635, 5.38, 8.006], [1.447, 2.0, 6.137], [6.947, 9.852, 10.655], [6.032, 2.029, 11.114], [8.558, 1.331, 14.622], [7.1, 4.718, 13.221], [0.456, 3.384, 10.392], [1.71, 0.561, 5.416], [4.186, 3.172, 9.723], [8.093, 8.522, 12.606], [3.375, 7.465, 6.374], [9.518, 6.581, 5.796], [7.463, 1.958, 11.904], [7.717, 8.217, 6.47], [4.19, 5.778, 9.757], [3.365, 7.484, 7.999], [2.111, 4.739, 6.519], [3.791, 8.824, 13.237], [8.258, 4.146, 8.981], [6.875, 0.624, 7.53], [3.033, 4.495, 7.815], [9.944, 7.774, 8.084], [9.323, 0.036, 15.255], [0.527, 3.251, 11.999], [5.924, 9.937, 6.982], [8.842, 2.826, 8.229], [9.65, 9.573, 10.132], [4.935, 7.755, 5.919], [0.576, 4.932, 7.018], [10.242, 9.147, 5.89], [1.372, 8.233, 9.996], [8.313, 10.455, 9.991], [5.709, 2.661, 9.651], [5.98, 1.523, 8.523], [9.53, 7.078, 10.706], [6.633, 8.76, 11.809], [9.484, 4.127, 10.126], [6.795, 7.25, 11.087], [1.67, 0.915, 8.746], [10.326, 1.927, 6.259], [8.086, 10.448, 8.376], [1.778, 4.335, 10.047], [5.351, 9.055, 12.698], [0.148, 8.74, 18.56], [1.525, 1.077, 20.865], [1.46, 4.669, 24.58], [3.128, 7.728, 20.494], [8.465, 6.114, 23.05], [8.358, 6.352, 20.727], [6.104, 6.818, 18.509], [10.289, 2.311, 20.442], [3.482, 9.258, 19.278], [5.486, 4.147, 17.356], [6.708, 2.278, 22.574], [1.516, 10.261, 19.099], [1.453, 2.225, 24.517], [1.552, 6.358, 20.916], [3.209, 3.521, 24.156], [3.17, 3.85, 18.922], [6.71, 3.528, 24.16], [1.506, 5.216, 17.392], [4.963, 9.919, 24.576], [3.225, 2.41, 20.429], [10.207, 7.521, 22.559], [4.883, 4.998, 19.109], [8.364, 1.128, 20.97], [5.003, 6.649, 20.878], [10.274, 7.749, 20.359], [8.14, 10.441, 19.29], [6.713, 10.248, 22.763], [8.466, 9.926, 24.574], [6.693, 2.637, 20.511], [3.213, 4.992, 22.764], [1.417, 8.899, 20.709], [6.778, 7.658, 20.415], [10.21, 10.247, 22.752], [4.915, 1.152, 20.794], [3.208, 2.271, 22.568], [10.431, 3.593, 18.761], [4.963, 0.862, 23.054], [10.213, 8.774, 24.142], [1.461, 0.859, 23.041], [10.202, 2.275, 22.562], [10.376, 6.127, 19.188], [4.676, 3.567, 14.761], [8.666, 3.516, 20.631], [8.461, 2.233, 24.526], [4.963, 6.11, 23.053], [5.572, 5.202, 12.893], [3.214, 8.773, 24.146], [6.723, 7.526, 22.568], [3.217, 7.519, 22.564], [3.215, 10.244, 22.756], [4.957, 4.671, 24.584], [4.444, 6.314, 15.816], [6.809, 4.403, 19.416], [1.462, 7.478, 24.512], [6.262, 9.424, 19.63], [4.904, 0.177, 18.57], [0.228, 3.976, 16.669], [8.473, 7.482, 24.524], [6.712, 4.998, 22.77], [7.114, 7.424, 15.792], [8.461, 0.866, 23.048], [1.462, 6.105, 23.046], [8.741, 4.902, 19.154], [4.956, 2.228, 24.53], [4.883, 3.698, 20.706], [4.968, 7.478, 24.522], [8.462, 4.676, 24.581], [10.212, 4.992, 22.76], [3.087, 1.168, 18.766], [6.718, 8.776, 24.152], [10.208, 3.522, 24.152], [1.464, 9.919, 24.567], [4.067, 5.441, 14.09], [5.816, 2.912, 16.037], [9.754, 2.335, 14.233], [5.126, 9.24, 17.102], [1.616, 5.057, 19.281], [3.68, 7.177, 13.416], [10.038, 7.78, 15.831], [6.686, 1.402, 18.848], [5.624, 7.488, 16.762], [1.454, 3.648, 20.695], [7.216, 4.519, 14.811], [8.799, 6.067, 15.297], [7.491, 1.956, 15.71], [2.137, 1.691, 13.707], [2.757, 0.835, 15.576], [3.192, 6.334, 19.041], [1.412, 2.631, 15.898], [10.031, 9.385, 16.644], [2.471, 4.595, 13.738], [10.492, 4.756, 14.874], [3.499, 9.638, 14.562], [4.749, 1.45, 16.642], [8.838, 4.922, 17.133], [1.016, 3.121, 13.83], [8.56, 8.838, 20.476], [1.314, 10.27, 16.916]]}, "structure_after_r2SCAN": {"cell_angstrom": [10.5, 10.5, 30.0], "elements": "Si O Si O O O O O O Si O O O O Si Si O Si O Si O O O O Si O Si Si O O Si O O Si Si Si O O O Si O Si O O O Si Si Si Si O O O O O O O O O O O Si Si O O Si O O Si O O O O O O O Hf Hf O O Hf O O O Hf O O Hf O Hf O O Hf O Hf O O Hf Hf O O Hf O O Hf O O O O Hf Hf Hf O O O O O Hf O Hf O O O O O O O O Hf Hf O O O Hf Hf Hf O O O O O O Hf Hf O Ta Ta O O Ta O O O Ta O O Lu O O Lu O O Ta O O O O O Ta O O", "tags": "00010100001101010001111001111001111101100101001000011001000111011110001111212111112121212121211111221211212122221112212222211211122122121222122211111111111111111111111111", "positions_angstrom": [[9.522, 5.212, 6.638], [1.116, 10.161, 7.849], [8.882, 2.516, 6.631], [10.402, 0.792, 18.871], [2.77, 6.05, 5.806], [7.763, 3.484, 12.235], [8.828, 3.955, 5.854], [6.67, 3.954, 9.204], [2.35, 8.626, 5.924], [1.227, 9.735, 6.259], [7.754, 1.052, 13.2], [8.382, 5.879, 12.828], [7.623, 1.512, 6.364], [4.182, 8.426, 10.118], [9.323, 7.994, 6.578], [3.273, 4.471, 9.387], [2.025, 3.406, 5.543], [4.542, 7.228, 9.089], [2.175, 1.933, 7.594], [2.728, 9.133, 10.445], [8.559, 1.389, 10.705], [0.696, 1.92, 9.618], [8.668, 9.488, 17.376], [5.944, 7.46, 8.27], [6.15, 8.318, 6.89], [2.788, 9.23, 12.052], [8.395, 7.093, 11.719], [10.335, 8.153, 9.642], [2.659, 0.127, 9.774], [8.635, 5.38, 8.006], [1.447, 2.0, 6.137], [7.016, 9.858, 10.666], [6.078, 2.016, 11.107], [8.758, 1.274, 14.517], [7.234, 4.687, 13.145], [0.467, 3.394, 10.336], [1.71, 0.561, 5.416], [4.195, 3.174, 9.733], [8.171, 8.482, 12.582], [3.375, 7.465, 6.374], [9.518, 6.581, 5.796], [7.532, 1.934, 11.851], [7.717, 8.217, 6.47], [4.19, 5.784, 9.766], [3.365, 7.484, 7.999], [2.111, 4.739, 6.519], [3.876, 8.77, 13.179], [8.258, 4.146, 8.981], [6.875, 0.624, 7.53], [3.033, 4.495, 7.815], [9.944, 7.774, 8.084], [9.526, -0.052, 15.076], [0.596, 3.224, 11.93], [5.924, 9.937, 6.982], [8.842, 2.826, 8.229], [9.703, 9.574, 10.116], [4.935, 7.755, 5.919], [0.576, 4.932, 7.018], [10.242, 9.147, 5.89], [1.426, 8.242, 9.967], [8.368, 10.45, 9.969], [5.718, 2.658, 9.653], [5.98, 1.523, 8.523], [9.632, 7.068, 10.684], [6.722, 8.728, 11.776], [9.495, 4.137, 10.113], [6.898, 7.235, 11.026], [1.67, 0.915, 8.746], [10.326, 1.927, 6.259], [8.086, 10.448, 8.376], [1.779, 4.353, 10.011], [5.429, 9.005, 12.649], [0.456, 8.714, 18.36], [1.812, 1.084, 20.651], [1.758, 4.686, 24.36], [3.419, 7.73, 20.272], [8.763, 6.131, 22.83], [8.662, 6.368, 20.531], [6.395, 6.83, 18.302], [10.566, 2.306, 20.22], [3.761, 9.26, 19.062], [5.784, 4.121, 17.213], [7.006, 2.295, 22.354], [1.804, 10.251, 18.895], [1.751, 2.242, 24.297], [1.858, 6.36, 20.696], [3.507, 3.538, 23.936], [3.467, 3.855, 18.709], [7.008, 3.545, 23.94], [1.761, 5.188, 17.165], [5.261, 9.936, 24.356], [3.507, 2.414, 20.204], [10.505, 7.538, 22.339], [5.175, 5.011, 18.933], [8.661, 1.129, 20.755], [5.289, 6.647, 20.665], [10.566, 7.748, 20.148], [8.424, 10.439, 19.078], [7.011, 10.265, 22.543], [8.764, 9.943, 24.354], [6.986, 2.645, 20.299], [3.511, 5.009, 22.544], [1.708, 8.899, 20.508], [7.074, 7.668, 20.2], [10.507, 10.264, 22.533], [5.199, 1.152, 20.581], [3.506, 2.288, 22.348], [10.678, 3.583, 18.562], [5.261, 0.879, 22.834], [10.511, 8.792, 23.922], [1.759, 0.876, 22.822], [10.5, 2.292, 22.342], [10.666, 6.117, 18.996], [4.87, 3.53, 14.649], [8.952, 3.518, 20.449], [8.759, 2.25, 24.306], [5.261, 6.127, 22.833], [5.731, 5.218, 12.811], [3.512, 8.79, 23.926], [7.021, 7.543, 22.348], [3.514, 7.536, 22.344], [3.513, 10.261, 22.536], [5.255, 4.688, 24.364], [4.66, 6.27, 15.71], [7.092, 4.436, 19.274], [1.76, 7.495, 24.292], [6.549, 9.432, 19.451], [5.191, 0.18, 18.368], [0.444, 3.953, 16.497], [8.77, 7.499, 24.305], [7.01, 5.015, 22.551], [7.331, 7.395, 15.549], [8.759, 0.883, 22.828], [1.76, 6.122, 22.826], [9.02, 4.91, 18.98], [5.254, 2.245, 24.31], [5.16, 3.689, 20.503], [5.266, 7.496, 24.303], [8.76, 4.693, 24.361], [10.51, 5.009, 22.54], [3.362, 1.172, 18.546], [7.016, 8.793, 23.932], [10.506, 3.539, 23.932], [1.762, 9.936, 24.347], [4.223, 5.405, 13.998], [6.095, 2.917, 15.875], [9.951, 2.275, 14.145], [5.431, 9.244, 16.922], [1.915, 5.062, 19.047], [3.764, 7.128, 13.344], [10.325, 7.721, 15.643], [6.98, 1.409, 18.645], [5.872, 7.488, 16.564], [1.735, 3.657, 20.465], [7.388, 4.44, 14.725], [9.037, 6.058, 15.126], [7.761, 1.901, 15.657], [2.353, 1.65, 13.56], [3.017, 0.872, 15.449], [3.473, 6.344, 18.81], [1.619, 2.594, 15.766], [10.31, 9.334, 16.447], [2.655, 4.517, 13.615], [10.691, 4.717, 14.7], [3.642, 9.577, 14.519], [5.039, 1.428, 16.478], [9.081, 4.954, 16.969], [1.209, 3.064, 13.697], [8.854, 8.837, 20.255], [1.561, 10.269, 16.732]]}, "run_times": ["melt and quench of 2 cells with the learned potential PET-MAD, 64 runs (170 atoms): 3,289 to 6,056 s each on 4 vCPUs (AMD EPYC, Intel Xeon).", "r²SCAN relaxation, 127 runs (170 atoms): 133 to 1,243 s each on 16 vCPUs (AMD EPYC, Intel Xeon).", "HSE06 single point, 4 runs (170 atoms): 658 to 1,104 s each on 16 vCPUs (AMD EPYC, Intel Xeon)."]}